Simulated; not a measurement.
{"formula": "VPt9Ga2", "space_group": "P4/mmm", "property": "magnetic ground state among collinear orders", "method": {"name": "r²SCAN", "program": "dft", "known_error": "On metals of V to Ni other than oxides and halides in our tests, it told rightly whether a magnet has a net moment or is an antiferromagnet in 82 of 96, made strong magnets' net moments 14% too large on average, and gave moments to 13 of 22 that have no magnetic order. Its competing phases and elements may have used any of our builds. Put on one zero, their energies agreed within 0.13 meV per atom in nine of ten, but about one magnetic run in fifty ended in another state."}, "notes": ["The moments are spins alone, and a site's is that within a sphere whose radius is about 0.4 of its atom's shortest bond.", "A label such as Pt1 counts that element's sites, in the structure's order.", "The values with spin–orbit coupling rest on a further run, with no atom moved and the spins started along c. All the others leave it out.", "The polarisation is averaged over about 0.1 eV.", "Moments that are too large can reverse the polarisation's sign, as they do in iron.", "In our tests r²SCAN made most magnetic metals' net moments too large, a few by over half. A weak moment can be several times too large, and even a large one may not be real."], "caution": "Some of these results are doubtful; see the notes after them.", "values": {"magnetic_order": "ferromagnetic", "kind_of_order_is_decided_in_this_method": false, "net_moment_μB_per_formula_unit": 0.92, "magnetisation_T": 0.06, "site_moments_μB": {"V": 1.3, "Pt1": -0.07, "Pt2": -0.03, "Pt3": -0.05, "Pt4": -0.05}, "spin_polarisation_at_fermi_level_percent": 12, "with_spin_orbit": {"sizes_of_spin_moments_μB": {"V": 1.29}, "net_spin_moment_μB_per_formula_unit": 0.79}, "without_it_on_the_same_k_points": {"sizes_of_spin_moments_μB": {"V": 1.28}, "net_spin_moment_μB_per_formula_unit": 0.68}, "list_of_orders": [{"order": "parallel spins", "energy_meV_per_magnetic_atom": 0}, {"order": "spins opposed in none of the V–V pairs at 3.90 Å and all at 11.71 Å", "energy_meV_per_magnetic_atom": 1.6}, {"order": "spins opposed in all of the V–V pairs at 3.90 Å and half at 11.71 Å", "energy_meV_per_magnetic_atom": 31}, {"order": "spins opposed in all of the V–V pairs at 3.90 Å and none at 11.71 Å", "energy_meV_per_magnetic_atom": 33}]}, "structure": {"cell": {"a": 3.903, "c": 11.713}, "sites": [["V", "1a", 0, 0, 0], ["Pt", "1c", 0.5, 0.5, 0], ["Pt", "2e", 0, 0.5, 0.5], ["Pt", "2h", 0.5, 0.5, 0.3317], ["Pt", "4i", 0, 0.5, 0.1629], ["Ga", "2g", 0, 0, 0.3362]], "relaxed_in": "r²SCAN", "starting_structure": "a calculated one, made by putting other elements into a structure from the Materials Project or the Crystallography Open Database and relaxing it with the learned potential PET-OMat"}, "ground_state": {"method": "r²SCAN", "program": "dft", "energy_above_hull_meV_per_atom": 0}, "notes_on_the_results": {"notes": ["By their coarse meshes of k-points, the list's energies can be several meV off.", "The magnetic order is undecided, since the lowest states are too close to rank with confidence. One of them has opposed spins and no net moment, and the values are for another.", "This is the lowest state found from eight collinear starts. The list's distances and energies, per V, are from rougher runs with fewer k-points, on the structure relaxed from parallel spins. With the full k-points, and relaxed only where that promised a gain, the best other state lies 0.1 meV per V higher. The list leaves out further states, from +34 up."]}}